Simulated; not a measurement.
{"formula": "MgZn3Se4", "space_group": "P-43m", "property": "a dopant's or impurity's charge states, levels and formation energy", "of": {"defect": "Si on Mg's site"}, "series": ["Guests on Mg's site in MgZn3Se4 (P-43m)", "Si on Mg's site in different crystals"], "results": {"r²SCAN": {"method": {"name": "r²SCAN supercell at one k-point, searched from several starting structures in PBEsol, corrected for its size, and set against HSE06's band edges, with the energies of the states that are stable or nearly so from a larger supercell of 96 atoms", "program": "VASP 6.6.1 for the supercells and the alignment of the band edges, and our DFT code for the host's permittivities, gap in HSE06 and competing phases, with our own scripts for the search, the relaxations and the size correction", "known_error": "As it's run here, against 16 measured levels of s and p elements on a site (12 in Si or Ge), this method was 0.09 eV off on average, or 7% of the gap (34% at worst), where guessing mid-gap is 31% off. That passed our mark. It gave no value for 2 more. The tests of the method as it's run here weren't blind: the calculation, and our rules for which values count, were refined after results on those cases had been seen, though nothing was fitted to them. Formation energies were checked only for 8 interstitial 3d metals in Si, and were 0.43 eV (16%) from measured ones on average, and mostly too low.", "formation_energies": "They are VASP's, all lowered by 0.05 eV, which is our DFT code's difference from it on single points at a charge of +2, each with its own elements. That is because VASP's PAW files here are lighter."}, "values": {"host_band_gap_in_HSE06_eV": 2.64, "stable_charges": null, "transition_levels": [{"charges": "+2/+1", "above_valence_band_eV": null, "below_conduction_band_eV": null}, {"charges": "+1/0", "above_valence_band_eV": null, "below_conduction_band_eV": null}], "formation_energy_with_fermi_level_at_valence_band_top_eV": {"+2": -1.66, "+1": null, "0": 2.19, "-1": 5.2, "-2": 8.2}, "formation_energy_with_fermi_level_in_mid_gap_eV": null, "growth_for_these_energies": {"favours_the_defect": "most", "chemical_potentials_from_elements_at_0_K_eV": {"Si": 0.0, "Mg": -2.1}, "in_equilibrium_with": ["the phases into which the crystal would decompose, in its place", "elemental Si", "solid Mg₂SiSe₄ from the Materials Project", "solid MgSe from the Materials Project"]}, "unpaired_electrons": {"+2": 0, "+1": 1, "0": 0}}, "bader_charges": {"method": "Bader's partition of r²SCAN's density in our DFT code, on VASP's structures and spins, in units of e. They are usually much smaller than formal charges.", "by_the_cell's_charge": {"+2": {"guest": 2.08, "atom_that_it_replaces": 1.64, "nearest_neighbours": [{"element": "Se", "count": 4, "mean_charge": -0.94, "in_the_perfect_crystal": -1.04}]}, "0": {"guest": 0.86, "atom_that_it_replaces": 1.64, "nearest_neighbours": [{"element": "Zn", "count": 3, "mean_charge": 0.83, "in_the_perfect_crystal": 0.84}, {"element": "Se", "count": 3, "mean_charge": -0.86, "in_the_perfect_crystal": -1.04}]}}}, "second_code": {"method": "Our DFT code repeated the stable states in r²SCAN as single points on VASP's structures and spins, with its own PAW files and its own energies of the elements. It then searched each for a lower electronic state, with the spin free and the atoms held. The structures, the band edges, any change in a larger supercell and any hydrogen-like estimate are taken from the first calculation, so those aren't checked. For a localised carrier only the closed shell at its structure was repeated, since its energy is taken from that.", "search_by_charge": {"+2": "It found no state more than 0.05 eV lower.", "0": "It found no state more than 0.05 eV lower."}}}, "HSE06": {"method": {"name": "HSE06 supercell at one k-point, with the atoms relaxed from where r²SCAN left them after a search in PBEsol, and also from where the other hybrid did, and corrected for its size, with r²SCAN's changes of energy in a larger supercell of 96 atoms", "program": "Our DFT code, after the semilocal runs in VASP 6.6.1, with our own scripts for the search, the relaxations and the size correction", "known_error": "As it's run here, against 18 measured levels of s and p elements on a site (13 in Si or Ge), this method was 0.08 eV off on average, or 9% of the gap (36% at worst), and mostly too high, where guessing mid-gap is 32% off. That passed our mark. The tests of the method as it's run here weren't blind: the calculation, and our rules for which values count, were refined after results on those cases had been seen, though nothing was fitted to them."}, "values": {"host_band_gap_eV": 2.64, "stable_charges": [2, 0], "transition_levels": [{"charges": "+2/0", "above_valence_band_eV": 1.98, "below_conduction_band_eV": 0.66}]}}, "DD-RSH-CAM": {"method": {"name": "DD-RSH-CAM supercell at one k-point, with the atoms relaxed from where r²SCAN left them after a search in PBEsol, and corrected for its size, with r²SCAN's changes of energy in a larger supercell of 96 atoms", "program": "Our DFT code, after the semilocal runs in VASP 6.6.1, with our own scripts for the search, the relaxations and the size correction", "known_error": "As it's run here, against 16 measured levels of s and p elements on a site (13 in Si or Ge), this method was 0.10 eV off on average, or 10% of the gap (42% at worst), and mostly too high, where guessing mid-gap is 31% off. That passed our mark. It gave no value for 2 more. The tests of the method as it's run here weren't blind: the calculation, and our rules for which values count, were refined after results on those cases had been seen, though nothing was fitted to them."}, "values": {"host_band_gap_eV": 3.37, "stable_charges": [2, 0], "transition_levels": [{"charges": "+2/0", "above_valence_band_eV": 2.37, "below_conduction_band_eV": 1.0}]}}}, "agreement": "The functionals HSE06 and DD-RSH-CAM agree that this defect can turn positive (a donor level), and that it is stable at a charge of +2 and 0. A level counts here however deep it is, and needn't dope the crystal. The defect has no settled list of charges in r²SCAN. The one level that can be compared is (+2/0): HSE06 and DD-RSH-CAM put it 75% and 70% of the way up their gaps, and differ by 5% of the gap. Levels that aren't settled in r²SCAN are left out of this comparison, and may differ more. These results aren't independent: the hybrids start from r²SCAN's structures and spins, or from each other's, and try no other charge, and r²SCAN takes HSE06's band edges.", "formation_energy_from_the_elements_in_mid_gap": {"about": "The guest comes from its element at 0 K, and any atom that it replaces returns to its own, so no compound limits their chemical potentials. The Fermi level is in the middle of HSE06's gap, and each method has its own lowest charge there. The elements have r²SCAN's structures and magnetic orders in each method, but for weak moments and moves worth under 0.05 eV, and any change that r²SCAN found in a larger supercell is added in each. Unless it's noted otherwise, the r²SCAN and rev-vdW-DF2 values are VASP's, shifted by our DFT code's difference from it on single points in r²SCAN. The HSE06 value comes from the same code and supercells as its levels, with no dispersion forces. The rev-vdW-DF2 value comes from single points in VASP on r²SCAN's structures and spins, at each charge within 0.5 eV of the lowest in r²SCAN. HSE06's and rev-vdW-DF2's formation energies haven't been checked against measurements.", "r²SCAN": {"no_value": "It isn't settled in this method."}, "HSE06": {"program": "our DFT code", "charge": 2, "energy_eV": 2.87, "by_charge_with_fermi_level_at_valence_band_top_eV": {"+2": 0.23, "0": 4.18}}, "rev-vdW-DF2": {"no_value": "It isn't settled in this method."}}, "explaining_quantities": {"about": "These are for the first supercell, and the charges that came out stable, except those whose energy is only an estimate. Each functional relaxes from the last one's structure, and stops once it's predicted to gain under 8 meV more (16 in r²SCAN, after its first step), so distances may be a few hundredths of an Å off its own minimum, or still the last one's. One k-point can split bonds that should be equal, by as much as 6% for a soft centre in a narrow gap, and so a splitting of that size doesn't show a real distortion. A guest's move off its site may be false too. Orbitals are Kohn–Sham ones at the supercell's one k-point, which misses the band edges, and count from that functional's own valence-band top with no correction for the cell's charge, so they aren't transition levels. The nearest atoms needn't all be bonded.", "host_band_edges_on_r²SCAN's_structure_with_the_mean_potentials_aligned": {"r²SCAN": {"valence_band_top_eV": 0.0, "conduction_band_bottom_eV": 2.12}, "HSE06": {"valence_band_top_eV": -0.35, "conduction_band_bottom_eV": 2.29}}, "host_static_permittivity_in_r²SCAN_principal_values": [8.8, 8.8, 8.8], "r²SCAN": {"moments_and_shares": "within VASP's atomic spheres", "nearest_atoms_of_the_replaced_atom_Å": {"Se": [2.54, 2.54, 2.54, 2.54]}, "by_charge": {"+2": {"is_settled": false, "no_atom_moved_in_this_functional": true, "nearest_atoms_Å": {"Se": [2.33, 2.33, 2.34, 2.34]}, "guest_off_its_site_Å": 0.02, "largest_move_of_a_host_atom_Å": 0.22, "the_cell's_moment_μB": 0, "highest_filled_orbital": {"eV": -0.49, "percent_on_the_guest": 0}, "lowest_empty_orbital": {"eV": 2.52, "percent_on_the_guest": 28}}, "+1": {"is_settled": false, "nearest_atoms_Å": {"Se": [2.48, 2.49, 2.49, 2.51]}, "guest_off_its_site_Å": 0.01, "largest_move_of_a_host_atom_Å": 0.08, "percent_of_the_trapped_carrier_on_the_guest": 26}, "0": {"is_settled": false, "nearest_atoms_Å": {"Se": [2.46, 2.46, 2.46], "Zn": [2.94, 2.95, 2.95]}, "guest_off_its_site_Å": 1.54, "largest_move_of_a_host_atom_Å": 0.21, "the_cell's_moment_μB": 0, "highest_filled_orbital": {"eV": 0.74, "percent_on_the_guest": 29}, "lowest_empty_orbital": {"eV": 3.17, "percent_on_the_guest": 32}}}}, "HSE06": {"moments_and_shares": "Hirshfeld's and Voronoi's, in our DFT code", "nearest_atoms_of_the_replaced_atom_Å": {"Se": [2.54, 2.54, 2.54, 2.54]}, "by_charge": {"+2": {"nearest_atoms_Å": {"Se": [2.31, 2.31, 2.31, 2.32]}, "guest_off_its_site_Å": 0.01, "largest_move_of_a_host_atom_Å": 0.24, "the_cell's_moment_μB": 0, "highest_filled_orbital": {"eV": -0.53, "percent_on_the_guest": 0}, "lowest_empty_orbital": {"eV": 3.25, "percent_on_the_guest": 21}}, "0": {"nearest_atoms_Å": {"Se": [2.44, 2.44, 2.44], "Zn": [2.95, 2.95, 2.95]}, "guest_off_its_site_Å": 1.54, "largest_move_of_a_host_atom_Å": 0.25, "the_cell's_moment_μB": 0, "highest_filled_orbital": {"eV": 0.86, "percent_on_the_guest": 33}, "lowest_empty_orbital": {"eV": 3.81, "percent_on_the_guest": 28}}}}, "DD-RSH-CAM": {"moments_and_shares": "Hirshfeld's and Voronoi's, in our DFT code", "nearest_atoms_of_the_replaced_atom_Å": {"Se": [2.53, 2.53, 2.53, 2.53]}, "by_charge": {"+2": {"nearest_atoms_Å": {"Se": [2.29, 2.29, 2.3, 2.3]}, "guest_off_its_site_Å": 0.02, "largest_move_of_a_host_atom_Å": 0.24, "the_cell's_moment_μB": 0, "highest_filled_orbital": {"eV": -0.52, "percent_on_the_guest": 0}, "lowest_empty_orbital": {"eV": 3.88, "percent_on_the_guest": 21}}, "0": {"nearest_atoms_Å": {"Se": [2.42, 2.42, 2.42], "Zn": [2.95, 2.95, 2.95]}, "guest_off_its_site_Å": 1.54, "largest_move_of_a_host_atom_Å": 0.27, "the_cell's_moment_μB": 0, "highest_filled_orbital": {"eV": 1.01, "percent_on_the_guest": 34}, "lowest_empty_orbital": {"eV": 4.47, "percent_on_the_guest": 29}}}}}, "structure": {"host": {"relaxed_in": "r²SCAN", "relaxed_by": "our DFT code", "cell": {"a": 5.738}, "sites": [["Mg", "1a", 0, 0, 0], ["Zn", "3c", 0, 0.5, 0.5], ["Se", "4e", 0.2562, 0.2562, 0.2562]], "starting_structure": "an ordered model of a disordered alloy, made by putting other elements into a structure from the Materials Project or the Crystallography Open Database and relaxing it with the learned potential PET-OMat"}, "defect_in_r²SCAN": {"supercell_vectors_Å": [[-5.738, -5.738, 5.738], [-5.738, 5.738, 5.738], [-5.738, 0.0, -11.475]], "the_16_nearest_atoms_from_the_guest_by_charge_Å": {"+2, not settled": [["Se", 1.35, 1.34, 1.35], ["Se", 1.35, -1.35, -1.34], ["Se", -1.35, -1.35, 1.35], ["Se", -1.35, 1.34, -1.35], ["Zn", -2.89, 2.84, 0.08], ["Zn", 2.89, 2.84, -0.09], ["Zn", -0.1, -2.88, -2.86], ["Zn", -0.08, 2.84, 2.9], ["Zn", 0.11, -2.88, 2.87], ["Zn", 0.08, 2.84, -2.9], ["Zn", 2.87, -2.88, 0.11], ["Zn", -2.87, -2.88, -0.11], ["Zn", 2.88, 0.06, -2.89], ["Zn", -2.88, 0.07, 2.89], ["Zn", -2.89, -0.12, -2.88], ["Zn", 2.9, -0.12, 2.89]], "+1, not settled": [["Se", -1.44, -1.42, 1.43], ["Se", 1.42, 1.43, 1.45], ["Se", -1.45, 1.44, -1.42], ["Se", 1.45, -1.46, -1.44], ["Zn", 0.04, -2.87, 2.88], ["Zn", 2.87, 2.87, -0.03], ["Zn", 0.03, 2.88, -2.87], ["Zn", 2.87, 0.03, -2.88], ["Zn", -2.88, -2.87, -0.05], ["Zn", -0.05, -2.88, -2.87], ["Zn", 2.87, -2.89, 0.05], ["Zn", -0.05, 2.87, 2.9], ["Zn", 2.88, -0.05, 2.89], ["Zn", -2.89, -0.04, -2.88], ["Zn", -2.89, 0.05, 2.89], ["Zn", -2.9, 2.87, 0.04]], "0, not settled": [["Se", 0.52, 0.53, 2.34], ["Se", 0.53, -2.34, -0.53], ["Se", -2.35, 0.53, -0.54], ["Zn", 1.99, 1.98, 0.88], ["Zn", -0.88, 1.98, -1.99], ["Zn", 1.99, -0.87, -1.99], ["Se", 0.59, 3.42, -0.6], ["Se", 3.42, 0.59, -0.6], ["Se", 0.59, 0.59, -3.43], ["Se", -2.25, -2.22, 2.23], ["Zn", -3.77, 1.96, 0.95], ["Zn", 1.97, -0.96, 3.76], ["Zn", -0.96, 1.96, 3.77], ["Zn", -3.77, -0.96, -1.97], ["Zn", -0.96, -3.78, -1.97], ["Zn", 1.96, -3.79, 0.95]]}}}, "notes": {"on all the methods": ["Charges from +2 to −4 were calculated, in a supercell of 48 atoms whose images lie 9.9 Å apart. There, at one mean-value k-point, away from Γ, VASP relaxed 74 defect structures with PBEsol, and then, with r²SCAN, the best at each charge that the defect held. A relaxation stops, often at its first step in the second functional, once it is predicted to gain under 4 meV more in the first or 8 meV in the second (16 after its first step), and that gain is counted. One that runs out of steps may have up to 50 meV left. The size correction (after Kumagai and Oba) uses a static permittivity of 8.8. Of the structures in PBEsol, 32 began from random distortions, at charges of +2, +1, 0 and −1. Where PBEsol left other forms near the best there, the lowest few were relaxed in r²SCAN too. Last, ten in PBEsol began from the best structure of a nearby charge, which led to a lower state at a charge of −2. That stage, with its finds carried to nearby charges, lowered the first supercell's own state by 0.16 eV at −2.", "At a charge of −4 at least one starting structure didn't settle, or moved atoms too far out for this cell, and is left out.", "Only the nearest neighbours are listed, so longer bonds may be left out.", "Every value leaves out spin–orbit coupling, which in r²SCAN narrows the host's gap by 0.12 eV (6%).", "The host was relaxed with its symmetry kept. On a coarser k-mesh that both codes took, VASP's gap with the supercell's PAW files differs from our DFT code's in HSE06 by −0.017 eV (−0.7%), and in DD-RSH-CAM by −0.040 eV (−1.2%).", "DD-RSH-CAM's share of exact exchange comes from the electronic permittivity in r²SCAN, and wasn't made self-consistent. Fitted to the screening in the random-phase approximation on r²SCAN's bands, its inverse range is 1.21 Å⁻¹.", "The search can still miss a lower structure. In 91 settled defects of a random sample, twelve further random starting structures at each charge that they held lowered the least energy at some Fermi level by over 0.1 eV in 11, in r²SCAN's first supercell. The median of those falls was 0.4 eV (17% of the gap), and the largest 1.9 eV. Counting unstable charges too, 27 of 424 states fell by over 0.1 eV. This record's values include no such further random structures.", "At a charge of −2, the search's last stage replaced its earlier state, for a gain of under 0.5 eV. That earlier state could still be the lower in a larger supercell or a hybrid.", "To scale any error here, 0.1 eV is 3.8% of this crystal's gap in HSE06. The tests and other runs of ours that the methods' notes cite mostly used earlier builds of the programs."], "on r²SCAN": ["Aligned by the mean electrostatic potential, HSE06's valence-band top lies 0.35 eV below r²SCAN's, and its conduction-band bottom 0.17 eV above r²SCAN's, whose gap is 2.12 eV with the supercell's settings. Unless it is said below, a deep level stays put while those edges move, so its depth changes by that edge's shift.", "With r²SCAN, VASP also relaxed the states that are stable or nearly so in a larger supercell, of 96 atoms whose images lie 14.1 Å apart, and corrected them likewise. That changed their energies by −0.01 eV at +2, −0.03 eV at +1, −0.03 eV at +1 with the electron trapped and −0.06 eV at 0. The results include those changes, while the structures and the relaxation that follows a capture are the first cell's. Any other charge takes the change of the nearest one that was repeated without a trapped carrier. Counting from the valence-band top, the first cell alone gave (+2/+1) at 1.76 eV; (+1/0) unsettled at 2.14 eV. Not all of that is settled.", "The charges' crossing (+2/0) lies 1.92 eV above the valence-band top. No negative state was found to be stable in the gap (though the crossing (0/−1) lies only 0.38 eV inside the conduction band).", "At a charge of +2, it has 4 Se at 2.33 Å, where Mg had 4 Se at 2.55 Å. At a charge of 0, it has 3 Se at 2.46 Å and 3 Zn at 2.94 Å, where Mg had 4 Se at 2.55 Å (of which 1 Se is now 3.87 Å away), and lies 1.5 Å off the site. At a charge of +1 the defect has the localised electron. 26% of its orbital is on one Si, with 57% in all on four Se nearby. The Si's 4 bonds to Se, of 2.33 Å, lengthen by between 0.14 and 0.17 Å.", "At a charge of −2 it or the atoms near it can rearrange, but the best such structure that was found misses being stable by 0.73 eV where it comes nearest: it has 2 Zn at 2.43 Å and 1 Se at 2.43 Å, where Mg had 4 Se at 2.55 Å (of which 3 Se are now 2.97 to 3.10 Å away), and lies 0.9 Å off the site, and 2 Zn atoms have moved 1.2 Å towards the defect's site.", "These energies put the crystal 14 meV per atom above its competing phases of other formulas, which is within the functional's error, so it is taken as level with them, which narrows the chemical potentials' range or fixes them.", "The following capture's numbers are only for information, and aren't settled, since the energy of one of its two charges isn't. At a charge of +1 the defect can capture a hole from the valence-band top, which frees 1.73 eV. The atoms then move, by 3.6 amu^½ Å in mass-weighted distance, and give 0.70 eV to phonons, so the emission peaks at 1.03 eV. Of that relaxation, 0.12 eV is the correction for the cell's size, mostly for the ions' polarisation beyond it. The motion and its forces are only those within the cell. By the forces that set off that motion, the phonons' mean energy is 21 meV, and so the Huang–Rhys factor is 34. That makes the band 0.28 eV wide at half its height in the cold, and 0.46 eV at 300 K. The two states' parabolas cross 0.38 eV up, which is the classical barrier to capture without light. Any error in HSE06's gap passes into these energies.", "At a charge of +1 the electron is loosely trapped. In our tests such ones came out up to 1.1 eV deeper than in HSE06, so that charge's energy and levels aren't settled. That charge may be the lowest in mid-gap, so the energy there isn't settled.", "These numbers aren't settled, and are only for information. The charges that came out stable are +2, +1 and 0. With the Fermi level at the valence-band top, the formation energy came out at 0.08 eV at a charge of +1. A localised carrier's energy is from an orbital of the distorted cell without it, and moves with its band edge from r²SCAN to HSE06. Counted from the valence-band top, the runs put the level (+2/+1) at 1.74 eV and the level (+1/0) at 2.11 eV. In mid-gap the formation energy came out at 0.98 eV.", "With the Fermi level at the valence-band top, the formation energy is 11.59 eV at a charge of −3 and 14.79 eV at −4. By these runs those charges are never stable, and in a larger cell the defect may not keep them.", "With the Fermi level less than 0.83 eV above the valence-band top its energy is below zero, so it would form until it had pushed the Fermi level back.", "HSE06 often makes so wide a gap too narrow, by a few tenths of an eV or, in the widest, by over 2 eV, so levels may lie further from one edge or both than is given, and one just inside the true gap may be missed. The edges' error also passes into the formation energies of charged states, and of those with a shallow or localised carrier.", "The chemical potentials rest on energies at 0 K in r²SCAN, by our DFT code, of the elements, the host and any competing phases, each relaxed within its symmetry and searched for lower magnetic states in small cells. Those phases were picked from lists of known and predicted crystals by earlier calculations and learned potentials' estimates, so one may have been missed. Unmeasured cells that seem to be only the host with a little of the guest weren't counted."], "on HSE06": ["Our DFT code then relaxed the perfect cell and nine of the defect's structures in HSE06, on the same lattice. The perfect cell's atoms hardly moved. The valence-band top and the gap of 2.64 eV are HSE06's by our DFT code for the crystal's own cell, whose atoms were relaxed likewise, but on a k-mesh and with its symmetry kept. That hardly changed the gap.", "At each structure's end our DFT code searched for a lower electronic state, with the net spin free. The atoms were held in that search, so it can miss a state that is lower only once they have moved. For the states that count it found none more than 0.03 eV lower.", "At a charge of −1 the defect was also relaxed from the structure and spin that it has in DD-RSH-CAM, which gave no clearly lower state that it holds tightly.", "With r²SCAN, VASP also relaxed the states that are stable or nearly so in a larger supercell, of 96 atoms whose images lie 14.1 Å apart, and corrected them likewise. That changed their energies by −0.01 eV at +2, −0.03 eV at +1 and −0.06 eV at 0. HSE06 wasn't run in that cell, and its energies at those charges are given the same changes. Any other charge takes the change of the nearest one that was repeated without a trapped carrier. Where its own electron is spread and not trapped, that state takes the change of the one without it.", "As the Fermi level rises through the gap, the defect's charge goes from +2 to 0. (+2/0) lies 1.98 eV above the valence-band top and 0.66 eV below the conduction-band bottom. It takes more than one electron at once (negative U), and there the charge +1 lies 0.10 eV higher. No negative state was found to be stable in the gap.", "Counting from the valence-band top, the study from r²SCAN's energies, in the same gap, has (+2/+1) at 1.73 eV; (+1/0) unsettled at 2.11 eV. That study's energy at a charge of +1 isn't plain r²SCAN's, whose self-interaction tends to spread a carrier. The trapped electron's energy is taken from its orbital, as calculated in the same structure without that carrier. Not all of that study's levels are settled.", "At a charge of +2, it has 4 Se at 2.31 Å, where Mg had 4 Se at 2.55 Å. At a charge of 0, it has 3 Se at 2.44 Å and 3 Zn at 2.95 Å, where Mg had 4 Se at 2.55 Å (of which 1 Se is now 3.83 Å away), and lies 1.5 Å off the site.", "The defect's own relaxation in HSE06 gained 0.01 eV at +2, 0.00 eV at +1, 0.01 eV at 0, 0.01 eV at −1, 0.03 eV at −2, 0.02 eV at −3 and 0.02 eV at −4. With self-interaction taken out, the study in r²SCAN traps an electron 0.90 eV from the conduction-band bottom, at a charge of +1. Methods can differ by half an eV or more on such a carrier, even on one structure.", "The following capture's numbers are only for information, and aren't settled, since one of its two states isn't counted as stable. At a charge of 0 the defect can capture a hole from the valence-band top, which frees 1.87 eV. The atoms then rearrange, by 8.8 amu^½ Å in mass-weighted distance, and give 1.20 eV to phonons, so the emission peaks at 0.68 eV. Of that relaxation, 0.06 eV is the correction for the cell's size, mostly for the ions' polarisation beyond it. The motion and its forces are only those within the cell. An atom moves by 1.5 Å or more, even to the nearest copy of the final structure. By the forces that set off that motion, the phonons' mean energy is 18 meV, and so the Huang–Rhys factor is 67. That makes the band 0.35 eV wide at half its height in the cold, and 0.60 eV at 300 K. The two states' parabolas cross 0.09 eV up, which is the classical barrier to capture without light. Any error in HSE06's gap passes into these energies. This capture is at the level (+1/0), 1.87 eV above the valence-band top and 0.76 eV below the conduction-band bottom. That isn't among the levels above, since the state at a charge of +1 misses being stable by 0.10 eV where it comes nearest. In that state, with one unpaired electron and 80% of the atoms' spin on one Si and four Se, it has 4 Se at 2.48 Å, where Mg had 4 Se at 2.55 Å.", "HSE06 often makes so wide a gap too narrow, by a few tenths of an eV or, in the widest, by over 2 eV, so levels may lie further from one edge or both than is given, and one just inside the true gap may be missed."], "on DD-RSH-CAM": ["Our DFT code then relaxed the perfect cell and eight of the defect's structures in DD-RSH-CAM, on the same lattice. The perfect cell's atoms moved by up to 0.02 Å, which gained 0.03 eV, and the defect's structures were given the same moves beforehand. The valence-band top and the gap of 3.37 eV are DD-RSH-CAM's by our DFT code for the crystal's own cell, whose atoms were relaxed likewise, but on a k-mesh and with its symmetry kept. That widened the gap by 0.01 eV. DD-RSH-CAM's share of exact exchange falls from 100% at short range to 17% at long range, which is the inverse of the crystal's electronic permittivity, and is half way between at 0.4 Å.", "At each structure's end our DFT code searched for a lower electronic state, with the net spin free. The atoms were held in that search, so it can miss a state that is lower only once they have moved. For the states that count it found none more than 0.03 eV lower.", "With r²SCAN, VASP also relaxed the states that are stable or nearly so in a larger supercell, of 96 atoms whose images lie 14.1 Å apart, and corrected them likewise. That changed their energies by −0.01 eV at +2, −0.03 eV at +1 and −0.06 eV at 0. DD-RSH-CAM wasn't run in that cell, and its energies at those charges are given the same changes. Any other charge takes the change of the nearest one that was repeated without a trapped carrier. Where its own electron is spread and not trapped, that state takes the change of the one without it.", "As the Fermi level rises through the gap, the defect's charge goes from +2 to 0. (+2/0) lies 2.37 eV above the valence-band top and 1.00 eV below the conduction-band bottom. It takes more than one electron at once (negative U), and there the charge +1 lies 0.13 eV higher. No negative state was found to be stable in the gap (though the crossing (0/−1) lies only 0.31 eV inside the conduction band).", "Counting from the valence-band top, the study from r²SCAN's energies, in HSE06's gap of 2.6 eV, has (+2/+1) at 1.73 eV; (+1/0) unsettled at 2.11 eV. That puts (+2/+1) 0.90 eV below HSE06's conduction-band bottom. That study's energy at a charge of +1 isn't plain r²SCAN's, whose self-interaction tends to spread a carrier. The trapped electron's energy is taken from its orbital, as calculated in the same structure without that carrier. Not all of that study's levels are settled.", "At a charge of +2, it has 4 Se at 2.30 Å, where Mg had 4 Se at 2.53 Å. At a charge of 0, it has 3 Se at 2.42 Å, where Mg had 4 Se at 2.53 Å (of which 1 Se is now 3.80 Å away), and lies 1.5 Å off the site.", "At a charge of −2 it can rearrange, but the best such structure that was found misses being stable by 0.47 eV where it comes nearest: it has 1 Se at 2.40 Å and 2 Zn at 2.49 Å, where Mg had 4 Se at 2.53 Å (of which 3 Se are now 2.93 to 3.11 Å away), and lies 0.9 Å off the site, and 2 Zn atoms have moved 1.1 Å towards the defect's site.", "The defect's own relaxation in DD-RSH-CAM gained 0.01 eV at +2, 0.00 eV at +1, 0.01 eV at 0, 0.06 eV at −1, 0.06 eV at −2, 0.11 eV at −3 and 0.05 eV at −4. With self-interaction taken out, the study in r²SCAN traps an electron 0.90 eV from the conduction-band bottom, at a charge of +1. Methods can differ by half an eV or more on such a carrier, even on one structure.", "The following capture's numbers are only for information, and aren't settled, since one of its two states isn't counted as stable. At a charge of 0 the defect can capture a hole from the valence-band top, which frees 2.25 eV. The atoms then rearrange, by 8.8 amu^½ Å in mass-weighted distance, and give 1.22 eV to phonons, so the emission peaks at 1.02 eV. Of that relaxation, 0.06 eV is the correction for the cell's size, mostly for the ions' polarisation beyond it. The motion and its forces are only those within the cell. An atom moves by 1.5 Å or more, even to the nearest copy of the final structure. By the forces that set off that motion, the phonons' mean energy is 19 meV, and so the Huang–Rhys factor is 63. That makes the band 0.36 eV wide at half its height in the cold, and 0.61 eV at 300 K. The two states' parabolas cross 0.21 eV up, which is the classical barrier to capture without light. Any error in DD-RSH-CAM's gap passes into these energies. This capture is at the level (+1/0), 2.25 eV above the valence-band top and 1.13 eV below the conduction-band bottom. That isn't among the levels above, since the state at a charge of +1 misses being stable by 0.13 eV where it comes nearest. In that state, with one unpaired electron and 81% of the atoms' spin on one Si and four Se, it has 4 Se at 2.47 Å, where Mg had 4 Se at 2.53 Å."]}, "run_times": ["HSE06 single point, with a search for lower states, in our DFT code, 2 runs (48 atoms): 113 to 190 s each on 8 vCPUs (AMD EPYC).", "HSE06 relaxation, with a search for lower states, in our DFT code, 10 runs (48 atoms): 54 to 955 s each on 8 vCPUs (AMD EPYC, Intel Xeon).", "HSE06 band edges of the host in our DFT code (8 atoms): 8 s on 16 vCPUs (AMD EPYC).", "HSE06 relaxation of the host's own cell in our DFT code (8 atoms): 14 s on 8 vCPUs (AMD EPYC).", "HSE06 band edges of the host in our DFT code (8 atoms): 13 s on 8 vCPUs (AMD EPYC).", "DD-RSH-CAM single point, with a search for lower states, in our DFT code, 2 runs (48 atoms): 151 to 503 s each on 8 vCPUs (AMD EPYC, Intel Xeon).", "DD-RSH-CAM relaxation, with a search for lower states, in our DFT code, 9 runs (48 atoms): 108 to 1,580 s each on 8 vCPUs (AMD EPYC, Intel Xeon).", "DD-RSH-CAM band edges of the host in our DFT code (8 atoms): 13 s on 16 vCPUs (AMD EPYC).", "DD-RSH-CAM relaxation of the host's own cell in our DFT code (8 atoms): 32 s on 8 vCPUs (Intel Xeon).", "DD-RSH-CAM band edges of the host in our DFT code (8 atoms): 18 s on 8 vCPUs (Intel Xeon).", "HSE06 single point of a reference in our DFT code, 2 runs (2 atoms): 7 to 17 s each on 8 vCPUs (AMD EPYC).", "r²SCAN single point, with a search for lower states, in our DFT code, 4 runs (48 atoms): 40 to 51 s each on 8 vCPUs (AMD EPYC, Intel Xeon).", "r²SCAN single point of a reference in our DFT code, 2 runs (2 atoms): 3 s each on 8 vCPUs (AMD EPYC)."]}